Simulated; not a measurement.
{"formula": "Ca2MnSnCl8", "space_group": "P2/m", "property": "effective masses", "method": {"name": "r²SCAN+U+rVV10 without spin–orbit coupling or phonons, as the bare bands' conductivity masses, averaged over each edge's carriers at 300 K", "program": "The DFT code and BoltzTraP2 26.3.1", "known_error": "We have no test on magnets, whose masses depend strongly on the functional and the U."}, "notes": ["A carrier's mass is the harmonic mean over directions.", "The distance to the next band is the least at one k-point, among the states within 0.1 eV of the edge.", "Spin–orbit coupling on its heavy atoms can change the masses markedly.", "The moments are held in their order, which a real crystal may have lost at 300 K. Another order, even of nearly the same energy, can halve or double a heavy mass.", "These masses can depend strongly on the U, and with the same U two codes differed by a quarter in one of our tests. Real carriers in such a crystal may hop as small polarons, which are left out.", "The remaining notes are on the crystal's structure and ground state.", "In our tests on five chlorides and bromides, the gap in r²SCAN with a U was up to 1.5 eV too narrow.", "r²SCAN+U+rVV10 can choose the wrong magnetic order, or give one to a crystal that really has none."], "values": {"electron_mass_mₑ": 1.4, "electron_masses_by_direction_mₑ": {"along b": 0.65, "at 4° from the normal to the ab plane": 1.6, "at 4° from a": 17}, "electron_density_of_states_mass_mₑ": 2.6, "effective_density_of_conduction_states_at_300_K_per_cm3": 1.1e+20, "distance_to_the_next_conduction_band_of_its_spin_eV": 0.25, "hole_mass_mₑ": 1.2, "hole_masses_by_direction_mₑ": {"at 3° from [10−1]": 0.73, "along b": 0.98, "at 6° from [101]": 9.3}, "hole_density_of_states_mass_mₑ": 1.7, "effective_density_of_valence_states_at_300_K_per_cm3": 5.6e+19, "distance_to_the_next_valence_band_of_its_spin_eV": 0.38}, "structure": {"cell": {"a": 6.098, "b": 8.199, "c": 6.391, "beta": 90.14}, "sites": [["Ca", "2i", 0, 0.2407, 0], ["Mn", "1g", 0.5, 0, 0.5], ["Sn", "1h", 0.5, 0.5, 0.5], ["Cl", "2m", 0.25, 0, 0.8277], ["Cl", "2n", 0.2351, 0.5, 0.8561], ["Cl", "4o", 0.2656, 0.2259, 0.3453]], "relaxed_in": "r²SCAN+U+rVV10 (U = 1.7 eV on Mn)", "starting_structure": "a calculated one from the Alexandria database"}, "ground_state": {"method": "r²SCAN+U+rVV10", "program": "dft", "energy_above_hull_meV_per_atom": 36, "magnetic_order": "antiferromagnetic"}, "notes_on_the_results": {"notes": ["The magnetic cell is twice as large as the crystal's primitive cell. That folds the bands, so the next band can be the same one, brought from another wavevector."]}, "run_times": {"this_property": ["r²SCAN+U+rVV10 single point with band energies, 7 runs (24 atoms, 54 k-points, spin-polarised): from 19 s (bands at 1 k-point) to 5.2 min (bands at 320 k-points) on 16 vCPUs, summing to 12 min.", "BoltzTraP2, band interpolation and Boltzmann transport (24 atoms, 8 bands, 450 irreducible k-points): 9 s on 4 vCPUs (Intel Xeon).", "Together these used 3.3 vCPU-hours."]}}